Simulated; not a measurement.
{"formula": "ScNbMo4", "space_group": "F-43m", "property": "relaxed structure and formation energy", "method": {"name": "r²SCAN", "program": "dft", "known_error": "On alloys and other crystals with few anions or none in our tests, it missed measured formation enthalpies by 0.05 eV per atom and volumes by 1.5% on average. Its competing phases and elements may have used any of our builds. Put on one zero, their energies agreed within 0.13 meV per atom in nine of ten, but about one magnetic run in fifty ended in another state."}, "notes": ["A learned potential took the relaxation's first steps, and DFT finished it. No distortion of lower symmetry was looked for, except any that an order of spins or orbitals brings, so the crystal may be unstable against one.", "The hull is built from a list of measured and predicted phases of these elements, in the same method. Most of those were relaxed by a learned potential and then loosely by DFT, which in a few left the potential's cell as it was.", "In our tests the cohesive energies of 22 transition metals missed by 0.4 eV per atom on average, and a compound carries its elements' errors in proportion.", "The states at the Fermi level are averaged over about 0.1 eV.", "Our list of phases has no other structure of this formula, so none was compared."], "values": {"formation_energy_eV_per_atom": -0.006, "energy_above_hull_meV_per_atom": 54, "cohesive_energy_eV_per_atom": 5.5, "band_gap_eV": 0.0, "states_at_fermi_level_per_eV_per_atom": 0.45, "unenhanced_sommerfeld_coefficient_mJ_per_K2_per_mol_of_atoms": 1.05, "density_g_per_cm3": 8.24, "volume_Å3_per_atom": 17.52, "magnetic_order": "none", "dimensions_of_bonding": 3, "is_polar": false, "nearest_neighbours_Å": {"Mo–Mo": 2.65, "Nb–Mo": 3.11, "Sc–Mo": 3.11}, "neighbours": {"Sc": "12 Mo at 3.11 Å and 4 Nb at 3.24 Å", "Nb": "12 Mo at 3.11 Å and 4 Sc at 3.24 Å", "Mo": "6 Mo at 2.65 Å, 3 Nb at 3.11 Å and 3 Sc at 3.11 Å [icosahedron]"}, "lowest_mixture_of_other_formulas": [{"formula": "NbMo3", "space_group": "Fm-3m", "share_of_atoms": 0.5, "formation_energy_eV_per_atom": -0.089, "structure_is_from": "OQMD"}, {"formula": "NbMo7", "space_group": "P4/mmm", "share_of_atoms": 0.333, "formation_energy_eV_per_atom": -0.048, "structure_is_from": "OQMD"}, {"formula": "Sc", "share_of_atoms": 0.167}], "energy_above_that_mixture_meV_per_atom": 54}, "structure": {"cell": {"a": 7.491}, "sites": [["Sc", "4a", 0, 0, 0], ["Nb", "4c", 0.25, 0.25, 0.25], ["Mo", "16e", 0.6249, 0.6249, 0.6249]], "relaxed_in": "r²SCAN", "before_relaxation": {"source": "a calculated one from the Alexandria database", "space_group": "F-43m", "cell": {"a": 7.517}, "sites": [["Sc", "4a", 0, 0, 0], ["Nb", "4c", 0.25, 0.25, 0.25], ["Mo", "16e", 0.6249, 0.6249, 0.6249]]}}, "notes_on_the_results": {"notes": ["The formation energy is relative to hcp Sc (ferromagnetic in r²SCAN, unlike the real metal; the moments lower that metal by about 40 meV per Sc atom), bcc Nb and bcc Mo.", "No lower state came from starting with parallel spins."]}, "run_times": {"relaxation_and_ground_state": ["The learned potential PET-MAD, first guess at the structure, which DFT may not use (6 atoms): 16 s on 4 vCPUs (Intel Xeon).", "r²SCAN single point, 5 runs (6 atoms): from 5 s (7×7×7 k-mesh, light settings) to 8 s (1,024 k-points) on 4 vCPUs (AMD EPYC), summing to 34 s.", "r²SCAN relaxation (6 atoms, 7×7×7 k-mesh, 4 steps): 9 s on 4 vCPUs (AMD EPYC).", "r²SCAN single point with band energies (6 atoms, 432 k-points, bands at 83 k-points): 9 s on 4 vCPUs (AMD EPYC).", "Together these used 4.5 vCPU-minutes."]}}